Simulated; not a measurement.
{"formula": "SrTi4(PO4)6", "space_group": "R-3", "property": "effective masses", "method": {"name": "HSE06 with spin–orbit coupling for the electrons and without phonons, as the bare bands' conductivity masses, averaged over each edge's carriers at 300 K", "program": "dft", "known_error": "We have no test on bands so narrow, and in our tests on 15 crystals without moments and with gaps over 1 eV, HSE06's electron masses were typically 10% from the measured ones, while holes' are less sure."}, "notes": ["Coordinates of k are in the reciprocal axes of the conventional cell.", "The remaining notes are on the crystal's structure and ground state.", "In a wide-gap oxide of Ti, V, Nb, Ta, Mo or W, the gap in r²SCAN is typically 0 to 15% below the measured edge of absorption, by our tests."], "caution": "Some of these results are doubtful; see the notes after them.", "structure": {"cell": {"a": 8.326, "c": 22.677}, "sites": [["Sr", "3a", 0, 0, 0], ["Ti", "6c", 0, 0, 0.1492], ["Ti", "6c", 0, 0, 0.3547], ["P", "18f", 0.0029, 0.2856, 0.7482], ["O", "18f", 0.0138, 0.1886, 0.0908], ["O", "18f", 0.0144, 0.8188, 0.1942], ["O", "18f", 0.0711, 0.2177, 0.4003], ["O", "18f", 0.0764, 0.2186, 0.6976]], "relaxed_in": "r²SCAN", "starting_structure": "a calculated one from the Materials Project"}, "values": {"electron_mass_mₑ": 23, "electron_mass_in_the_lightest_direction_mₑ": 14, "electron_mass_in_the_heaviest_direction_mₑ": 35, "electron_density_of_states_mass_mₑ": 24, "effective_density_of_conduction_states_at_300_K_per_cm3": 2.9e+21, "hole_mass_mₑ": 14, "hole_mass_in_the_lightest_direction_mₑ": 9.7, "hole_mass_in_the_heaviest_direction_mₑ": 17, "hole_density_of_states_mass_mₑ": 20, "effective_density_of_valence_states_at_300_K_per_cm3": 2.3e+21}, "ground_state": {"method": "r²SCAN", "program": "dft", "energy_above_hull_meV_per_atom": 0, "magnetic_order": "none"}, "notes_on_the_results": {"notes": ["Electrons at 300 K, from the DFT code's levels in HSE06, with spin–orbit coupling. The sums are on a k-mesh of 432 points, which is filled where there are carriers. HSE06's levels were found at 80 distinct points, and give a gap of 4.68 eV. The electrons lie in two valleys near k = (0, 0, 1.08).", "Over all their valleys, the conductivity mass is 34.7 mₑ in the ab plane and 13.5 along c, with a harmonic mean of 22.8. The density-of-states mass is 23.9 mₑ, and so the complexity factor is 1.1, which is that mass over the conductivity mass's harmonic mean in all three directions, both unrounded, to the power 3/2. Somewhere among the calculated states within 0.1 eV of the edge, the band meets the next.", "The sums are corrected by the error that their k-mesh leaves in r²SCAN, which changes the mean mass by 9%.", "Holes at 300 K, from the DFT code's levels in HSE06, without spin–orbit coupling, which in r²SCAN hardly moves the levels near the edge. The sums are on a k-mesh of 96 points, which is filled where there are carriers. HSE06's levels were found at 20 distinct points, and give a gap of 4.68 eV. The holes lie in three valleys at the zone-boundary point k = (0, 0.5, 1).", "Over all their valleys, the conductivity mass is 16.9 mₑ in the ab plane and 9.69 along c, with a harmonic mean of 13.5. The density-of-states mass is 20.1 mₑ, and so the complexity factor is 1.8, which is that mass over the conductivity mass's harmonic mean in all three directions, both unrounded, to the power 3/2. Somewhere among the calculated states within 0.1 eV of the edge, the band meets the next.", "The sums are corrected by the error that their k-mesh leaves in r²SCAN, which changes the mean mass by 10%.", "Real carriers in bands so narrow often hop as small polarons, which are left out."]}, "run_times": {"this_property": ["HSE06 single point with band energies, 3 runs (35 atoms): from 90 s (16 k-points, bands at 2 k-points) to 2.8 min (2×2×2 k-mesh, bands at 19 k-points) on 16 vCPUs, summing to 6.0 min.", "r²SCAN single point with band energies, 4 runs (35 atoms, 2×2×2 k-mesh): from 9 s to 17 s (both of those: bands at 28 k-points) on 16 vCPUs, summing to 51 s.", "r²SCAN+SOC single point with band energies, 11 runs (35 atoms, 2×2×2 k-mesh): from 86 s (bands at 28 k-points) to 3.8 min (bands at 30 k-points) on 32 vCPUs, summing to 29 min.", "HSE06+SOC single point with band energies, 11 runs (35 atoms, 2×2×2 k-mesh): from 7.7 min (bands at 3 k-points) to 51 min (bands at 8 k-points) on 32 vCPUs, summing to 5.8 h.", "Together these used 202 vCPU-hours."]}}